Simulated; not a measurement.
{"formula": "Pb2UO2(TeO3)3", "space_group": "P2_1/c", "property": "Bader charges", "method": {"name": "r²SCAN, with Bader's analysis of the density", "program": "our DFT code", "known_error": "In our tests on over 100 crystals, our DFT code's and VASP's mean charges of an element differed by 0.01 e in the median, and by about 0.3 e at most, in perchlorates, where our DFT code's match a calculation with all the electrons."}, "notes": ["Sites are numbered by element in the order of the structure's list, and are given only where an element's atoms differ by 0.05 e or more.", "A Bader charge is not an oxidation state: in a salt it's usually smaller, and in an alloy it also counts how the atoms share the space.", "Our own script averages the atoms' charges, and gives any maximum of the density on a bond between two like atoms of a non-metal or metalloid to those atoms.", "The values leave out spin–orbit coupling.", "The remaining notes are on the crystal's structure and ground state.", "Where empty 5f levels set the gap, that in r²SCAN can be far narrower than a hybrid functional's, and we haven't tested it against measurement.", "With spin–orbit coupling a gap in r²SCAN is usually too narrow, so it needn't be nearer the real one than the gap without."], "caution": "The crystal's structure or ground state is in some doubt; see the notes after the results.", "structure": {"cell": {"a": 7.05, "b": 13.52, "c": 13.414, "beta": 120.1}, "sites": [["Pb", "4e", 0.1537, 0.0556, 0.4331], ["Pb", "4e", 0.1967, 0.0068, 0.9387], ["U", "4e", 0.1332, 0.2191, 0.7423], ["Te", "4e", 0.1682, 0.7419, 0.5733], ["Te", "4e", 0.4821, 0.5179, 0.7588], ["Te", "4e", 0.4803, 0.7371, 0.4128], ["O", "4e", 0.0098, 0.0972, 0.7296], ["O", "4e", 0.058, 0.7224, 0.1748], ["O", "4e", 0.079, 0.6079, 0.5522], ["O", "4e", 0.0846, 0.1987, 0.5498], ["O", "4e", 0.2072, 0.7117, 0.4067], ["O", "4e", 0.2572, 0.1591, 0.2606], ["O", "4e", 0.2495, 0.5245, 0.1156], ["O", "4e", 0.3506, 0.1769, 0.9402], ["O", "4e", 0.4378, 0.1482, 0.7552], ["O", "4e", 0.4992, 0.6309, 0.9573], ["O", "4e", 0.5011, 0.0341, 0.1333]], "relaxed_in": "r²SCAN", "starting_structure": "a measured one from the Crystallography Open Database"}, "values": {"mean_charges_e": {"Pb": 1.48, "U": 3.07, "Te": 2.36, "O": -1.19}, "charges_of_unlike_sites_e": {"O1": -1.01, "O2": -1.23, "O3": -1.25, "O4": -1.23, "O5": -1.24, "O6": -0.99, "O7": -1.23, "O8": -1.24, "O9": -1.22, "O10": -1.23, "O11": -1.24}, "mean_basin_volumes_Å3": {"Pb": 22.4, "U": 14.2, "Te": 18.1, "O": 14.8}}, "ground_state": {"method": "r²SCAN", "program": "our DFT code", "energy_above_hull_meV_per_atom": 0, "magnetic_order": "none"}, "notes_on_the_results": {"notes": ["The remaining notes are on the crystal's structure and ground state.", "The ground state's band edges weren't searched for again with spin–orbit coupling, so its gap with that may be too wide."]}, "run_times": {"this_property": ["Our DFT code, r²SCAN single point with Bader charges (68 atoms, 54 k-points): 2.2 min on 16 vCPUs (Intel Xeon)."]}}